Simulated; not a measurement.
{"formula": "BaRh2Zn", "space_group": "Pmmn", "property": "magnetic ground state among collinear orders", "method": {"name": "r²SCAN", "program": "dft", "known_error": "On metals with no moment on V to Ni or in an f shell in our tests, it told rightly whether a magnet has a net moment or is an antiferromagnet in 4 of 7, gave moments to 7 of 18 that have no magnetic order, and made weak magnets' moments several times too large. Its competing phases and elements may have used any of our builds. Put on one zero, their energies agreed within 0.13 meV per atom in nine of ten, but about one magnetic run in fifty ended in another state."}, "notes": ["The moments are spins alone, and a site's is that within a sphere whose radius is about 0.4 of its atom's shortest bond."], "caution": "Some of these results are doubtful; see the notes after them.", "values": {"magnetic_order": "ferromagnetic", "kind_of_order_is_decided_in_this_method": false, "net_moment_μB_per_formula_unit": 0.32, "magnetisation_T": 0.04, "site_moments_μB": {"Rh": 0.17}, "spin_polarisation_at_fermi_level_percent": -65, "list_of_orders": [{"order": "parallel spins", "energy_meV_per_magnetic_atom": 0}, {"order": "spins opposed in all of the Rh–Rh pairs at 5.61 Å", "energy_meV_per_magnetic_atom": 0.1}, {"order": "no moments", "energy_meV_per_magnetic_atom": 3.1}]}, "structure": {"origin_choice": 2, "cell": {"a": 4.433, "b": 7.384, "c": 5.8}, "sites": [["Ba", "2a", 0.25, 0.25, 0.0953], ["Rh", "4e", 0.25, 0.0734, 0.5654], ["Zn", "2b", 0.25, 0.75, 0.4157]], "relaxed_in": "r²SCAN", "starting_structure": "a calculated one from the Alexandria database"}, "ground_state": {"method": "r²SCAN", "program": "dft", "energy_above_hull_meV_per_atom": 50}, "notes_on_the_results": {"notes": ["By their coarse meshes of k-points, the list's energies can be several meV off.", "The polarisation is averaged over about 0.1 eV, and is negative since it favours the minority spin.", "The crystal lies 50 meV per atom above another structure of this formula, one from Alexandria in space group R-3m.", "The magnetic order is undecided, since the lowest states are too close to rank with confidence. One of them has opposed spins and no net moment, and the values are for another. DFT often gives a metal weak moments that the real one lacks, so this one's may not be real.", "No state is clearly lower than this one, of those found from 18 collinear starts. The list's distances and energies, per Rh, are from rougher runs with fewer k-points, on the structure relaxed from parallel spins. With the full k-points, and relaxed only where that promised a gain, the best other state lies 0.1 meV per Rh lower. That is so slight that parallel spins are shown by convention."]}}